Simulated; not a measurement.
{"compound": "Fe(C18H26Si)", "formula": "C18H26FeSi", "g_per_mol": 326.3, "ligands_with_charges_guessed_from_their_bond_lengths": {"C18H26Si": "CC1(C)C=C[C-]([Si](C)(C)[C-]2C=CC(C)(C)C=C2)C=C1, bound by 10 C"}, "crystal": "The start is a measured structure (at 150 K, Hascall et al., 2001, doi:10.1039/b107874g; COD 7114830). As it's used here, it's in P2_1/c and is made of molecules, with 4 C18H26FeSi in a primitive cell.", "method": "Plane-wave PAW DFT in VASP 6.6.1, at 520 eV, without spin–orbit coupling. rev-vdW-DF2 relaxed the crystal, with its cell and in its starting symmetry unless a mode at Γ proved clearly unstable, and the free molecule. r²SCAN-D4, r²SCAN+rVV10 and, in all but the dearest crystals, PBE0-D4 are single points on those structures. The compound is taken to stay this crystal and to evaporate whole: melting, other crystal forms, the loss of a ligand and decomposition weren't calculated, so a value doesn't show that it can be sublimed. Each molecule is in a cube that keeps it over 9 Å from its images, with a dipole correction. The crystal's k-mesh is 2×2×1 for its energies, in a primitive cell of 8.2×12.3×16.8 Å, and repeats over at least 10.5 Å for its relaxation. PBE0's exact exchange is cut off at 7 Å in both phases. No larger or smaller molecule was tried in the vapour. Its vibrations weren't calculated, so it has no vapour pressure, and the crystal's stability is untested.", "known_errors": ["In a check against measurements, rev-vdW-DF2 met our marks for enthalpies and temperatures, but missed our mark for changes between like compounds. They're mostly halides, carbonyls, cyclopentadienyls and β-diketonates, with no amide or alkoxide. Some vibrations, single points and gases' shapes were redone after its first scores.", "On 69 measured crystals the enthalpy's mean error was 13% in rev-vdW-DF2, 13% in r²SCAN-D4, 19% in r²SCAN+rVV10 and 11% in PBE0-D4, with biases of +8%, +3%, +17% and +3%. Part of that is the measurements', as two of one compound differ by 13% on average, in the 39 that have several. In rev-vdW-DF2 the change between 92 like pairs was off by 14 kJ/mol (81% of its mean size), with the right sign in 40 of the 53 changes of 10 kJ/mol or more.", "On 29, the kelvins at which a measured pressure is reached were off by 8%, 12%, 8% and 12%, in that order of methods, and the pressures by a mean 1.0, 1.6, 1.0 and 1.7 powers of ten. For the 16 metal-organics, hypothetical packings included, log10 of the calculated pressure over the measured one averaged +1.2, +1.9, +0.1 and +2.4, and 9 M(acac)3's entropies of sublimation were 12 to 20% too high, which r²SCAN+rVV10's high enthalpies offset.", "Hypothetical packings were off by 24% in 25 enthalpies and 15% in 6 temperatures, in rev-vdW-DF2. The worst temperature, ZrBr4's, was off by -44%.", "A second DFT program, our DFT code, repeated 44 early crystals' static energies on the same structures. It differed by a mean 1.5% in r²SCAN+rVV10, but was always lower in rev-vdW-DF2: by 4 to 7% for compounds with carbon, and by up to 18% for halides.", "In small crystals, 680 eV (six tested) or finer grids (five) moved the static energies by 0.6% at most. Another 3 Å on the least vacuum and the mesh's least repeat (eleven) moved them by up to 0.3%, or 2% in SbI3. A larger cell for the vibrations moved six crystals' entropies by up to 1.6%, and their lowest optical modes by up to 7%, but in 39 whose first cell had forces of over 0.04 eV/Å it moved the entropy by up to 6%, and in 17 of those a low mode by 10 to 58%. ", "For a random 30 early molecules of over 35 atoms, a longer search of the gas's shapes, from another seed, gained at most 0.6 kJ/mol (0.3% of the static energy). "], "spin": {"net_unpaired_electrons": "0", "about": "No other spin of the crystal's own molecule was calculated."}, "sublimation": [{"change": "Fe(C18H26Si), crystal → Fe(C18H26Si), gas", "static_energy_kJ_per_mol": {"rev-vdW-DF2": 106.8, "r²SCAN-D4": 93.8, "r²SCAN+rVV10": 109.3, "PBE0-D4": 92.9, "range": "16.4 kJ/mol, 16% of their mean size"}, "enthalpy_at_298_K_kJ_per_mol_guessed_as_2RT_less": {"rev-vdW-DF2": 101.8, "r²SCAN-D4": 88.9, "r²SCAN+rVV10": 104.4, "PBE0-D4": 88.0, "range": "16.4 kJ/mol, 17% of their mean size"}}], "parts_of_the_first_static_energy_kJ_per_mol": {"parting_the_rigid_molecules_in_rev-vdW-DF2": 110.1, "their_relaxing_in_the_gas_in_rev-vdW-DF2": -3.3, "the_D4_term_of_r²SCAN-D4": 69.1, "the_D4_term_of_PBE0-D4": 107.1}, "in_rev-vdW-DF2": {"mean_bonds_Å": {"measured": {"Fe–C": 2.085}, "relaxed_crystal": {"Fe–C": 2.069}, "gas": {"Fe–C": 2.065}}, "crystal": {"density_g_per_cm3": 1.311, "short_contacts_between_molecules_Å": {"H···H": 2.13, "C···H": 2.75, "Si···H": 3.35}, "space_group": "P2_1/c", "hall_symbol": "-P 2ybc", "cell_Å_and_degrees": [12.267, 8.227, 16.789, 90.0, 102.631, 90.0], "fractional_sites": "Fe 0.2646 0.9906 0.6376; Si 0.4664 0.8545 0.6194; C 0.1870 0.7551 0.8283; C 0.0507 0.9600 0.7528; C 0.0606 0.2970 0.5551; C 0.1954 0.3361 0.4639; C 0.1631 0.8762 0.7569; C 0.1702 0.2380 0.5357; C 0.4716 0.6768 0.5506; C 0.6087 0.9231 0.6726; C 0.1641 0.8031 0.6742; C 0.2565 0.9988 0.7616; C 0.1674 0.0563 0.5208; C 0.2632 0.2442 0.6117; C 0.2640 0.7451 0.6553; C 0.3625 0.9483 0.7491; C 0.2668 0.9709 0.5174; C 0.3677 0.1687 0.6133; C 0.3707 0.8160 0.6935; C 0.3739 0.0250 0.5646; H 0.2720 0.7059 0.8364; H 0.1277 0.6527 0.8182; H 0.1798 0.8172 0.8853; H 0.0491 0.0242 0.8101; H 0.9821 0.8703 0.7421; H 0.0349 0.0484 0.7023; H 0.9907 0.2847 0.5014; H 0.0668 0.4264 0.5730; H 0.0404 0.2263 0.6057; H 0.2766 0.3009 0.4513; H 0.1975 0.4679 0.4771; H 0.1302 0.3143 0.4082; H 0.3884 0.6272 0.5232; H 0.5110 0.7141 0.5004; H 0.5218 0.5770 0.5840; H 0.6512 0.8259 0.7129; H 0.6067 0.0318 0.7106; H 0.6597 0.9511 0.6278; H 0.0845 0.7622 0.6361; H 0.2520 0.1122 0.7950; H 0.0875 0.9994 0.4924; H 0.2593 0.3384 0.6573; H 0.2595 0.6620 0.6037; H 0.4363 0.0244 0.7713; H 0.2608 0.8512 0.4883; H 0.4411 0.2048 0.6600"}, "gas": {"Fe(C18H26Si)": {"search": "The learned potential OrbMol-v2 relaxed 16 shaken starts, with any groups turned, and no other isomer tried. DFT relaxed the shape that it has in the crystal's start, and the potential's lowest. They ended within 0.3 kJ/mol.", "ligand_atoms_at_bonding_distance": "Fe has 10 C", "dipole_D": 0.96, "structure_Å": "Fe -0.101 -0.179 0.118; Si 1.084 1.927 -1.267; C 2.363 -0.867 3.227; C 0.316 -2.304 3.017; C -2.959 -2.398 0.073; C -3.430 -1.032 -1.979; C 1.104 -1.152 2.390; C -2.456 -1.254 -0.809; C 2.332 1.722 -2.649; C 0.739 3.740 -0.941; C 1.400 -1.440 0.932; C 0.215 0.061 2.202; C -1.029 -1.509 -1.251; C -2.214 -0.008 0.020; C 1.912 -0.421 0.088; C 0.660 1.166 1.431; C -0.276 -0.483 -1.879; C -1.529 1.103 -0.536; C 1.557 0.965 0.311; C -0.505 0.907 -1.542; H 2.941 -0.040 2.790; H 3.010 -1.760 3.271; H 2.088 -0.591 4.260; H 0.013 -2.052 4.046; H 0.932 -3.217 3.060; H -0.589 -2.521 2.430; H -3.038 -3.331 -0.508; H -3.958 -2.166 0.478; H -2.273 -2.569 0.916; H -3.083 -0.212 -2.624; H -4.436 -0.777 -1.603; H -3.514 -1.946 -2.592; H 2.556 0.668 -2.866; H 1.953 2.181 -3.577; H 3.279 2.218 -2.385; H 1.668 4.261 -0.657; H 0.009 3.896 -0.133; H 0.342 4.223 -1.848; H 1.533 -2.482 0.620; H -0.604 0.226 2.912; H -0.700 -2.546 -1.387; H -2.837 0.162 0.905; H 2.417 -0.698 -0.843; H 0.178 2.140 1.559; H 0.604 -0.749 -2.473; H -1.636 2.088 -0.071"}}}, "run_times": ["r²SCAN single point on a molecule, to choose its spin, in VASP (46 atoms): 98 s on 16 vCPUs (AMD EPYC).", "rev-vdW-DF2 relaxation of a crystal and its cell in VASP (184 atoms): 2,504 s on 16 vCPUs (AMD EPYC).", "single points on a crystal, up to r²SCAN+rVV10, in VASP (184 atoms): 1,009 s on 16 vCPUs (AMD EPYC).", "single points on a crystal, up to PBE0, in VASP (184 atoms): 7,710 s on 16 vCPUs (AMD EPYC).", "rev-vdW-DF2 single point on a molecule in its crystal's shape, in VASP (46 atoms): 231 s on 16 vCPUs (Intel Xeon).", "a search of a molecule's shapes, with the learned potential OrbMol-v2 (46 atoms): 86 s on 8 vCPUs (AMD EPYC).", "rev-vdW-DF2 relaxation of a molecule in VASP, 2 runs (46 atoms): 765 to 2,667 s each on 16 vCPUs (AMD EPYC).", "single points on a molecule, up to r²SCAN+rVV10, in VASP (46 atoms): 508 s on 16 vCPUs (Intel Xeon).", "single points on a molecule, up to PBE0, in VASP (46 atoms): 460 s on 16 vCPUs (Intel Xeon)."]}